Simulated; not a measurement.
{"formula": "Cu2MgBr4", "space_group": "I-42m", "property": "relaxed structure and formation energy", "method": {"name": "r²SCAN+rVV10", "program": "dft", "known_error": "On compounds with a large volume per atom in our tests, it missed measured formation enthalpies by 0.06 eV per atom and volumes by 1.7% on average. Its competing phases and elements may have used any of our builds. Put on one zero, their energies agreed within 0.13 meV per atom in nine of ten, but about one magnetic run in fifty ended in another state."}, "notes": ["A learned potential took the relaxation's first steps, and DFT finished it. No distortion of lower symmetry was looked for, except any that an order of spins or orbitals brings, so the crystal may be unstable against one.", "The hull is built from a list of measured and predicted phases of these elements, in the same method. Most of those were relaxed by a learned potential and then loosely by DFT, which in a few left the potential's cell as it was.", "In our tests the cohesive energies of 22 transition metals missed by 0.4 eV per atom on average, and a compound carries its elements' errors in proportion.", "The formation energy is relative to fcc Cu, hcp Mg and solid Br₂.", "Our list of phases has no other structure of this formula, so none was compared.", "r²SCAN binds monovalent Cu in halides too weakly against divalent Cu and the metal, by 0.3 to 0.5 eV for each Cu atom in our tests against measurement. So it makes the real CuCl, CuBr and CuI unstable, and halides with less Cu too stable.", "r²SCAN+rVV10 puts Cu's and Ag's filled d levels too high, so such a compound's gap is typically 1 to 2 eV too narrow, and can close."], "values": {"formation_energy_eV_per_atom": -0.859, "energy_above_hull_meV_per_atom": 76, "cohesive_energy_eV_per_atom": 3.15, "band_gap_eV": 1.88, "gap_is_direct": true, "least_direct_gap_eV": 1.88, "density_g_per_cm3": 4.42, "volume_Å3_per_atom": 25.3, "magnetic_order": "none", "dimensions_of_bonding": 3, "is_polar": false, "nearest_neighbours_Å": {"Cu–Br": 2.44, "Mg–Br": 2.51}, "neighbours": {"Cu": "4 Br at 2.44 Å [CuBr₄ tetrahedron]", "Mg": "4 Br at 2.51 Å [MgBr₄ tetrahedron]", "Br": "2 Cu at 2.44 Å and 1 Mg at 2.51 Å"}, "shortest_distances_of_other_pairs_Å": {"Cu–Mg": 3.96, "Cu–Cu": 3.99}, "lowest_mixture_of_other_formulas": [{"formula": "Cu3Br4", "space_group": "P-43m", "share_of_atoms": 0.5, "formation_energy_eV_per_atom": -0.405, "structure_is_from": "OQMD"}, {"formula": "MgBr2", "space_group": "P-3m1", "share_of_atoms": 0.429, "formation_energy_eV_per_atom": -1.71, "structure_is_from": "the Materials Project"}, {"formula": "Cu", "share_of_atoms": 0.071}], "energy_above_that_mixture_meV_per_atom": 76}, "structure": {"cell": {"a": 5.642, "c": 11.125}, "sites": [["Cu", "4d", 0, 0.5, 0.25], ["Mg", "2a", 0, 0, 0], ["Br", "8i", 0.2375, 0.2375, 0.3762]], "relaxed_in": "r²SCAN+rVV10", "before_relaxation": {"source": "a calculated one, made by putting other elements into a structure from the Materials Project or the Crystallography Open Database and relaxing it with the learned potential PET-OMat", "space_group": "I-42m", "cell": {"a": 5.802, "c": 11.275}, "sites": [["Cu", "4d", 0, 0.5, 0.25], ["Mg", "2a", 0, 0, 0], ["Br", "8i", 0.2454, 0.2454, 0.3732]]}}, "notes_on_the_results": {"notes": ["Through its 4 Br, Cu shares corners with 4 Cu (Cu–Br–Cu 110°) and 4 Mg. Through its 4 Br, Mg shares corners with 8 Cu.", "No moments survive from a start with parallel spins.", "The band gap is direct, at Γ."]}, "run_times": {"relaxation_and_ground_state": ["The learned potential PET-MAD, first guess at the structure, which DFT may not use (7 atoms): 13 s on 4 vCPUs (AMD EPYC).", "r²SCAN+rVV10 single point, 2 runs (7 atoms): 9 s (245 k-points) and 12 s (75 k-points, spin-polarised) on 4 vCPUs (AMD EPYC).", "r²SCAN+rVV10 relaxation (7 atoms, 75 k-points, 6 steps): 13 s on 4 vCPUs (Intel Xeon).", "r²SCAN+rVV10 single point with band energies, 2 runs (7 atoms, 75 k-points): 4 s (bands at 3 k-points) and 6 s (bands at 38 k-points) on 4 vCPUs (AMD EPYC 9R45).", "Together these used 3.8 vCPU-minutes."]}}